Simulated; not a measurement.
{"formula": "GdBiV2O8", "space_group": "I-4m2", "property": "electric field gradients and quadrupole couplings", "method": {"name": "r²SCAN", "program": "dft", "known_error": "In our tests on 74 crystals, none a known magnet or with a U, 83 quadrupole couplings lay typically 10% from the measured ones, but small ones can be far off, and in four salts with nearly degenerate d orbitals Fe's Mössbauer splittings were mostly 1.6 to 3 times too large."}, "notes": ["The gradients are for atoms at rest. Vzz is the tensor's principal value of largest size. A coupling is the size of eQVzz/h, for the isotope's tabulated quadrupole moment Q (Stone, IAEA, INDC(NDS)-0833, 2021, and for Bi arXiv:2503.19488). A site's number counts its element's sites in the structure's order. The gradients are calculated with harder PAW data than usual, which can change the gradients at elements other than Bi by about a tenth.", "Spin–orbit coupling is left out, which can move the gradients at and beside Gd and Bi. In our tests it moved some heavy elements' by next to nothing, and Bi's in Bi₂Se₃ by over half.", "The gradient at Gd is less sure than the known error says: in our tests on three metals, Gd's was 0.4 to 1.6 times the measured one.", "The gradients are those of the magnetic state, whose order, uneven filling of the orbitals or slight distortion can give a site a gradient or an asymmetry that the structure's symmetry forbids. Where it makes a site's atoms differ, the largest is given. An NQR line leaves out the hyperfine field of that order, which would split it.", "The remaining notes are on the crystal's structure and ground state.", "r²SCAN can choose the wrong magnetic order, or give one to a crystal that really has none."], "caution": "The crystal's structure or ground state is in some doubt; see the notes after the results.", "values": {"sites": {"Gd": {"Vzz_1e21_V_per_m2": 5.0, "asymmetry": 0.0, "isotope": "155Gd", "quadrupole_coupling_size_MHz": 154, "highest_NQR_line_MHz": 76.8}, "Bi": {"Vzz_1e21_V_per_m2": 9.74, "asymmetry": 0.0, "Vzz_axis": "along c", "isotope": "209Bi", "quadrupole_coupling_size_MHz": 99.4, "highest_NQR_line_MHz": 16.6}, "V1": {"Vzz_1e21_V_per_m2": -4.1, "asymmetry": 0.0, "isotope": "51V", "quadrupole_coupling_size_MHz": 5.16, "highest_NQR_line_MHz": 1.11}, "V2": {"Vzz_1e21_V_per_m2": -3.26, "asymmetry": 0.0, "isotope": "51V", "quadrupole_coupling_size_MHz": 4.09, "highest_NQR_line_MHz": 0.877}, "O1": {"Vzz_1e21_V_per_m2": 2.91, "asymmetry": 0.77, "isotope": "17O", "quadrupole_coupling_size_MHz": 1.8, "highest_NQR_line_MHz": 0.495}, "O2": {"Vzz_1e21_V_per_m2": -2.36, "asymmetry": 0.47, "isotope": "17O", "quadrupole_coupling_size_MHz": 1.46, "highest_NQR_line_MHz": 0.422}}}, "structure": {"cell": {"a": 7.261, "c": 6.39}, "sites": [["Gd", "2a", 0, 0, 0], ["Bi", "2c", 0, 0.5, 0.25], ["V", "2b", 0, 0, 0.5], ["V", "2d", 0, 0.5, 0.75], ["O", "8i", 0.1798, 0, 0.6726], ["O", "8i", 0.3168, 0, 0.0811]], "relaxed_in": "r²SCAN", "starting_structure": "a calculated one, made by putting other elements into a structure from the Materials Project or the Crystallography Open Database and relaxing it with the learned potential PET-OMat"}, "ground_state": {"method": "r²SCAN", "program": "dft", "energy_above_hull_meV_per_atom": 2, "magnetic_order": "ferromagnetic", "kind_of_order_is_decided_in_this_method": false}, "notes_on_the_results": {"notes": ["By Löwdin's projections, Bi's p orbital along the axis of Vzz holds 0.46 electrons, and the two across it 0.48 each on average. These counts move charge from anions to cations, so they compare only between sites with like neighbours, and to about 0.03 electron. In our tests an imbalance of under 0.2 electron followed the gradient poorly.", "The remaining notes are on the crystal's structure and ground state.", "The magnetic order is undecided, since the lowest states are too close to rank with confidence.", "Without spin–orbit coupling, a wide gap in r²SCAN of an oxide of Bi is typically within about 10% of the measured edge of absorption."]}, "run_times": {"this_property": ["r²SCAN single point with electric field gradients (12 atoms, 256 k-points, spin-polarised, 800 eV cutoff): 4.0 min on 4 vCPUs (Intel Xeon).", "r²SCAN single point (12 atoms, 256 k-points, spin-polarised): 2.1 min on 4 vCPUs (Intel Xeon).", "Together these used 24 vCPU-minutes."]}}